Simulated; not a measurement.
{"formula": "NOClF4", "space_group": "I4cm", "property": "refractive index and optical absorption", "method": {"name": "r²SCAN+rVV10 by independent particles, moved to HSE06's gap, without excitons, local fields, phonons or spin–orbit coupling", "program": "dft", "known_error": "In our tests on three crystals of molecules or rare-gas atoms the refractive index was 6 to 9% too high, partly because their relaxed cells are denser than the measured ones."}, "notes": ["Local fields, which are strong in a molecule or a molecular ion, would lower the index most along its bonds, and can halve the birefringence.", "The onsets rest on HSE06's gap, which is too narrow in such crystals, and leave out excitons, which lower a real edge and so take back much of that error, or reverse it. In our two tests, that gap lay 0.3 and 0.4 eV above the measured edge of absorption.", "Coordinates of k are in the reciprocal axes of the conventional cell.", "The remaining notes are on the crystal's structure and ground state.", "In a crystal of molecules, the gap in r²SCAN+rVV10 was typically 35 to 45% narrower than by G₀W₀ in our tests."], "values": {"refractive_index_at_long_wavelengths": 1.77, "electronic_permittivity": 3.12, "refractive_index_at_589_nm": 1.82, "refractive_index_at_589_nm_by_polarisation": {"across c": 1.76, "along c": 1.92}, "birefringence_at_long_wavelengths": 0.161, "birefringence_at_589_nm": 0.161, "abbe_number": 20, "onset_of_direct_absorption_at_1_per_μm_eV": 3.95, "onset_above_band_gap_eV": 0.02, "onset_of_direct_absorption_at_10_per_μm_eV": 4.07, "direct_absorption_at_589_nm_per_μm": 0, "efficiency_of_an_ideal_solar_cell_0.5_μm_thick_by_direct_absorption_percent": 0.0}, "structure": {"cell": {"a": 6.019, "c": 10.552}, "sites": [["N", "4a", 0, 0, 0], ["Cl", "4b", 0.5, 0, 0.1707], ["O", "4a", 0, 0, 0.3979], ["F", "8c", 0.1444, 0.6444, 0.287], ["F", "8c", 0.1591, 0.6591, 0.0449]], "relaxed_in": "r²SCAN+rVV10", "starting_structure": "a calculated one from the Materials Project"}, "ground_state": {"method": "r²SCAN+rVV10", "program": "dft", "energy_above_hull_meV_per_atom": 0, "magnetic_order": "none"}, "notes_on_the_results": {"notes": ["Every transition is moved up by 1.55 eV, which makes the least direct gap 3.94 eV, as in HSE06. That is also its band gap.", "The transition across r²SCAN+rVV10's least direct gap, at the zone-boundary point k = (0.5, 0.5, 0), is weak: its Kane energy 2|p|²/m is 0.05 eV, as a mean over polarisations (0.08 across c and 0.00 along c). The first transition at that point whose mean Kane energy is 1 eV or more lies 2.87 eV higher.", "The polarisations' onsets lie close together: their spread, from where one reaches 1 per μm to where all do, is 0.07 eV.", "Up to 11 eV, the mean ε₂, smoothed by 0.1 eV, has 6 peaks, of which the lowest in energy and the most prominent are 1.9 at 4.2 eV, 2.6 at 6.1 eV, 10 at 7.0 eV and 7.0 at 9.2 eV."]}, "run_times": {"this_property": ["HSE06 single point with band energies (14 atoms, 75 k-points, bands at 4 k-points): 17 s on 16 vCPUs (AMD EPYC).", "r²SCAN+rVV10 single point with independent-particle optics (14 atoms, 5×5×5 k-mesh, 88 bands, k·p interpolation between the k-points): 40 s on 4 vCPUs (AMD EPYC).", "r²SCAN+rVV10 single point with independent-particle optics (14 atoms, 5×5×5 k-mesh, 1 k-point for the optics, 21 empty bands): 32 s on 4 vCPUs (AMD EPYC).", "Together these used 9.3 vCPU-minutes."]}}